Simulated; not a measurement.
{"material": "AlN with Ca on 8.33% of the cation sites and Zr on 8.33% of the cation sites, as a (0001) film at +1% biaxial strain", "series": ["AlN with 4 X on cation sites and 4 Zr on cation sites, in a cell of 48 formula units, as a film at +1% strain: the element X changes", "AlN with 4 Ca on cation sites and 4 X on cation sites, in a cell of 48 formula units, as a film at +1% strain: the element X changes", "AlN with 4 Ca on cation sites and 4 Zr on cation sites, in a cell of 48 formula units, as a film: the strain changes", "AlN with n Ca on cation sites and n Zr on cation sites, in a cell of 48 formula units, as a film at +1% strain: the number n changes"], "method": "Plane-wave PAW DFT in our DFT code, with static nuclei, in a neutral periodic cell of 48 formula units, Al40Ca4Zr4N48. Structures were searched with the learned potential PET-MAD, which also proposed the steps, and relaxed on r²SCAN+rVV10's forces at the k-point (¼, ¼, ¼). Values in r²SCAN, PBEsol and LDA are each relaxed again in that functional, on its own lattice, and HSE06's are single points on the r²SCAN+rVV10 structures. Energies, gaps and charges are taken on four k-points that include Γ, after a search for lower electronic states, which also tries spin in the main method, and in the others if the gap is narrow. A gap is between the last filled and the first empty level there, a defect's included. The smooth cutoff is centred at 570 eV, or 510 eV in HSE06. The film is a bulk cell with no surfaces, whose plane is held at this strain from the same composition's stress-free wurtzite phase (positive is tensile). Its height is free. The cations are in one fixed quasi-random arrangement. Coordinations are Hoppe's effective ones, with their weighted bond lengths. The layered structure is the wurtzite's own cell, relaxed with each column's mean buckling held at zero, so it needn't be a minimum. Two cells' levels are lined up by the mean electrostatic potential at their N atoms. There is no vibrational, surface or interface energy.", "known_errors": ["The checks against measurements give mean differences, for r²SCAN+rVV10 unless another method is named. Our marks were set beforehand. A value's is in brackets, and changes between compositions or stresses have to be within 50% of their size, with 80% going the right way.", "The lattice constant a, against AlScN and GaScN films: 0.8% off on 13 values (mark 1%); the changes are 31% off; 9 of 9 go the right way. This met our marks.", "The ratio c/a, against AlScN, AlBN, GaScN and ZnMgO films: 0.9% off on 20 values (mark 1.5%); the changes are 33% off; 12 of 12 go the right way. This met our marks.", "The HSE06 gap, against AlScN, AlBN, AlYN and ZnMgO films: 12% off on 13 values (mark 10%); the changes are 39% off; 7 of 8 go the right way. This missed our marks.", "The dopant's share past which rock salt is lower than wurtzite, against where it first appears in films: 33% off on 4 values (mark 25%). This missed our marks. It's 49% against 35 to 40% in AlScN, 37% against 58% in ZnMgO, and 19% against 30% in AlCrN.", "Other dopants weren't checked, nor the effects of vacancies or strain.", "VASP's r²SCAN+rVV10 differs by 1% on 7 energies (of 339 meV per formula unit on average).", "In undoped crystals, on 33 energies (of 350 meV per formula unit on average), the differences from the RPA are 3% for r²SCAN+rVV10, 5% for r²SCAN, 9% for PBEsol, 6% for LDA and 4% for HSE06.", "A doped cell's stress-free phases are searched twice, the second time harder. So a lower form may remain.", "Another quasi-random arrangement of the dopants changed 36 energies between phases by 5% on average, and 27 meV per formula unit at most."], "energy_over_the_wurtzite_phase_meV_per_formula_unit": {"layered hexagonal (held flat)": {"r²SCAN+rVV10": 297.3, "r²SCAN": 303.9, "PBEsol": 255.8, "LDA": 256.6, "HSE06": 293.3, "methods_agree_on_the_sign": "yes"}}, "lowest_of_these": {"r²SCAN+rVV10": "wurtzite", "r²SCAN": "wurtzite", "PBEsol": "wurtzite", "LDA": "wurtzite", "HSE06": "wurtzite"}, "changes": {"from": "AlN with Ca on 8.33% of the cation sites and Zr on 8.33% of the cation sites, as a (0001) film at 0% biaxial strain", "the layered hexagonal (held flat) phase's energy over the wurtzite phase's, in meV per formula unit": {"r²SCAN+rVV10": -65.2, "r²SCAN": -63.8, "PBEsol": -63.8, "LDA": -66.4, "HSE06": -64.2, "methods_agree_on_the_sign": "yes"}, "the wurtzite phase's gap, in eV": {"r²SCAN+rVV10": 0.0, "r²SCAN": -0.01, "PBEsol": 0.0, "LDA": 0.0, "HSE06": -0.01, "methods_agree_on_the_sign": "too close to tell"}, "the wurtzite phase's last filled and first empty levels, in eV": {"HSE06": [0.03, 0.02]}}, "phases": {"wurtzite": {"search": "PET-MAD relaxed 17 starts, of which 17 kept this phase, and r²SCAN+rVV10 refined 1.", "r²SCAN+rVV10": {"a_A": 3.239, "c_A": 5.006, "c_over_a": 1.546, "mean_u": 0.3903, "least_and_most_buckling_of_a_column_A": [0.21, 0.65], "volume_per_cation_site_A3": 22.74, "by_element": {"Al": {"coordination": 3.9, "bond_A": 1.91, "bader_charge_e": 2.49}, "Ca": {"coordination": 4.0, "bond_A": 2.264, "bader_charge_e": 1.44}, "Zr": {"coordination": 4.1, "bond_A": 2.077, "bader_charge_e": 2.3}, "N": {"coordination": 3.7, "bond_A": 1.927, "bader_charge_e": -2.39}}, "mean_stress_in_the_plane_GPa": 3.6}, "r²SCAN": {"a_A": 3.243, "c_A": 5.016}, "PBEsol": {"a_A": 3.246, "c_A": 5.002}, "LDA": {"a_A": 3.221, "c_A": 4.957}, "gap_eV": {"r²SCAN+rVV10": 2.63, "r²SCAN": 2.64, "PBEsol": 2.26, "LDA": 2.24, "HSE06": 3.45}}, "layered hexagonal (held flat)": {"r²SCAN+rVV10": {"a_A": 3.239, "c_A": 4.503, "c_over_a": 1.391, "mean_u": 0.5, "least_and_most_buckling_of_a_column_A": [0.0, 0.0], "volume_per_cation_site_A3": 20.45, "by_element": {"Al": {"coordination": 3.6, "bond_A": 1.863, "bader_charge_e": 2.51}, "Ca": {"coordination": 4.7, "bond_A": 2.181, "bader_charge_e": 1.36}, "Zr": {"coordination": 4.4, "bond_A": 2.059, "bader_charge_e": 2.31}, "N": {"coordination": 3.5, "bond_A": 1.884, "bader_charge_e": -2.4}}, "mean_stress_in_the_plane_GPa": -20.8}, "r²SCAN": {"a_A": 3.243, "c_A": 4.519}, "PBEsol": {"a_A": 3.246, "c_A": 4.487}, "LDA": {"a_A": 3.221, "c_A": 4.439}, "gap_eV": {"r²SCAN+rVV10": 1.89, "r²SCAN": 1.92, "PBEsol": 1.5, "LDA": 1.45, "HSE06": 2.61}, "last_filled_and_first_empty_levels'_shifts_from_the_wurtzite_phase_eV": {"HSE06": [0.83, -0.01]}}}, "r²SCAN+rVV10_structure_of_the_wurtzite_phase": {"cell_A": [[9.716, 0.0, 0.0], [0.0, 11.219, 0.0], [0.0, 0.0, 10.012]], "fractional_positions": {"Al": "0.0012 0.9992 0.9993; 0.1636 0.2464 0.9966; 0.0005 0.1617 0.2497; 0.1599 0.4063 0.2495; 0.9962 0.9985 0.5024; 0.1587 0.2505 0.5014; 0.9971 0.1654 0.7494; 0.1602 0.4079 0.7512; 0.0077 0.5033 0.9943; 0.1578 0.7557 0.0015; 0.0017 0.6723 0.2556; 0.1578 0.9249 0.2508; 0.9945 0.5009 0.5092; 0.1538 0.7581 0.5046; 0.9977 0.6689 0.7500; 0.1593 0.9200 0.7549; 0.3293 0.9977 0.9976; 0.5005 0.2531 0.0045; 0.3303 0.1737 0.2454; 0.5046 0.4029 0.2488; 0.5036 0.2446 0.4966; 0.3317 0.1571 0.7535; 0.3292 0.4911 0.0142; 0.4973 0.7520 0.9979; 0.5059 0.9288 0.2567; 0.5103 0.7563 0.5083; 0.4970 0.9164 0.7520; 0.8322 0.2510 0.9911; 0.6682 0.1590 0.2558; 0.6728 0.9966 0.5056; 0.8342 0.2462 0.5048; 0.6653 0.1656 0.7443; 0.8386 0.4188 0.7548; 0.6638 0.5002 0.9960; 0.8447 0.7517 0.9949; 0.8374 0.9242 0.2566; 0.6774 0.5009 0.5107; 0.8378 0.7527 0.5079; 0.6768 0.6725 0.7523; 0.8417 0.9150 0.7497", "Ca": "0.3318 0.0089 0.4922; 0.5050 0.4026 0.7488; 0.3297 0.6677 0.7538; 0.6682 0.0033 0.9845", "Zr": "0.3262 0.6730 0.2316; 0.3290 0.4893 0.4819; 0.8405 0.4123 0.2421; 0.6715 0.6750 0.2448", "N": "0.9973 0.0040 0.1904; 0.1583 0.2480 0.1865; 0.9970 0.1644 0.4415; 0.1371 0.4101 0.4359; 0.9984 0.0052 0.6919; 0.1623 0.2443 0.6944; 0.9970 0.1661 0.9406; 0.1673 0.4134 0.9451; 0.0155 0.5105 0.1868; 0.1495 0.7627 0.1920; 0.9960 0.6622 0.4444; 0.1396 0.9092 0.4331; 0.0015 0.4993 0.6994; 0.1401 0.7641 0.6893; 0.0041 0.6640 0.9415; 0.1636 0.9177 0.9493; 0.3314 0.0041 0.2012; 0.5059 0.2421 0.1948; 0.3284 0.2072 0.4276; 0.5257 0.4115 0.4439; 0.3262 0.9942 0.7164; 0.4950 0.2144 0.6772; 0.3334 0.1685 0.9483; 0.4950 0.4207 0.9750; 0.3313 0.4819 0.2159; 0.5014 0.7687 0.1892; 0.3330 0.6797 0.4489; 0.5248 0.9079 0.4404; 0.3088 0.4818 0.6753; 0.5260 0.7585 0.6917; 0.3272 0.6602 0.9939; 0.4748 0.9029 0.9382; 0.6724 0.9998 0.2108; 0.8332 0.2369 0.1869; 0.6724 0.1642 0.4457; 0.8351 0.4147 0.4488; 0.6733 0.9983 0.7030; 0.8344 0.2537 0.6937; 0.6634 0.1998 0.9279; 0.8383 0.4213 0.9537; 0.6594 0.4963 0.1902; 0.8488 0.7591 0.1899; 0.6733 0.6642 0.4492; 0.8354 0.9144 0.4483; 0.6928 0.5130 0.6960; 0.8374 0.7511 0.6954; 0.6692 0.6687 0.9540; 0.8611 0.9042 0.9342"}}, "run_times": ["one phase's search with PET-MAD, and its r²SCAN+rVV10 relaxations in our DFT code, 2 runs (96 atoms): 150 to 359 s each on 4 vCPUs (AMD EPYC).", "one phase's r²SCAN+rVV10 relaxations in our DFT code as a clamped film, with starts and steps from PET-MAD (96 atoms): 117 s on 8 vCPUs (AMD EPYC).", "one route's r²SCAN+rVV10 relaxations and elastic bands in our DFT code, with starts and steps from PET-MAD (96 atoms): 667 s on 8 vCPUs (AMD EPYC 9755).", "r²SCAN+rVV10 single points in our DFT code, with a search for lower electronic states and Bader charges (96 atoms): 408 s on 8 vCPUs (AMD EPYC 9755).", "the phases, bands and saddle relaxed again in r²SCAN, in our DFT code, with steps from PET-MAD (96 atoms): 349 s on 8 vCPUs (AMD EPYC 9755).", "r²SCAN single points in our DFT code, with a search for lower electronic states (96 atoms): 216 s on 8 vCPUs (AMD EPYC 9755).", "the phases, bands and saddle relaxed again in PBEsol, in our DFT code, with steps from PET-MAD (96 atoms): 308 s on 8 vCPUs (AMD EPYC 9755).", "PBEsol single points in our DFT code, with a search for lower electronic states (96 atoms): 55 s on 8 vCPUs (AMD EPYC 9755).", "the phases, bands and saddle relaxed again in LDA, in our DFT code, with steps from PET-MAD (96 atoms): 385 s on 8 vCPUs (AMD EPYC 9755).", "LDA single points in our DFT code, with a search for lower electronic states (96 atoms): 41 s on 8 vCPUs (AMD EPYC 9755).", "HSE06 single points in our DFT code, with a search for lower electronic states (96 atoms): 24 s on one H100."]}